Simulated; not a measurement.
{"formula": "Hf6RuGa2", "space_group": "P-62m", "property": "orbital make-up of the electronic states", "method": {"name": "r²SCAN, with Löwdin's projections of the states", "program": "our DFT code", "known_error": "In our tests on 61 crystals, our DFT code and VASP agreed within 0.05 eV on a centre and 1 point on a share nine times in ten, but another choice of orbitals often changes a share by 10 to 60% of itself, and typically moves a centre by 0.1 eV, or by 0.3 for an early metal's d and 0.7 for a metal's p."}, "notes": ["Our DFT code projects the states on free atoms' orbitals, made orthogonal by Löwdin's method, and our own script averages over energy, so counts and shares are approximate.", "A shell's centre is the mean energy of the middle 80% of its filled states, over all its element's atoms, and its marks are the means around their 10% and 90% points. Its count includes its share of the bonds, so a formally empty shell has one too.", "Energies are from the Fermi level, and states are counted down to −12 eV, or −17 for Hf 5d, Ga 4s and Ga 4p. A shell may have gaps between its marks, so its centre is a mean and needn't be a level. Weight in a distant band can pull a mark far out, and the centre too.", "Densities of states are of both spins, and are converged to about 5%, except beside narrow peaks and in dips. Those at the Fermi level are averaged over about 0.1 eV, so beside a steep edge they take in its tail.", "The rest of the states lies in shells that aren't named, such as most elements' outer s, or in no orbital, as between the atoms. Most metals' empty p shells aren't projected on, so their neighbours' counts and shares take in part of that weight.", "These states are calculated without spin–orbit coupling, which would split Hf 5d."], "structure": {"cell": {"a": 7.832, "c": 3.315}, "sites": [["Hf", "3f", 0.3994, 0, 0], ["Hf", "3g", 0.7387, 0, 0.5], ["Ru", "1a", 0, 0, 0], ["Ga", "2d", "1/3", "2/3", 0.5]], "relaxed_in": "r²SCAN", "starting_structure": "a calculated one from the Alexandria database"}, "values": {"filled_shells": {"Hf 5d": {"electrons_per_atom": 3.0, "centre_eV": -1.76, "lower_mark_eV": -4.4, "upper_mark_eV": -0.3}, "Ru 4d": {"electrons_per_atom": 7.3, "centre_eV": -2.86, "lower_mark_eV": -3.9, "upper_mark_eV": -1.3}, "Ga 4s": {"electrons_per_atom": 1.1, "centre_eV": -6.56, "lower_mark_eV": -8.2, "upper_mark_eV": -2.9}, "Ga 4p": {"electrons_per_atom": 2.5, "centre_eV": -2.39, "lower_mark_eV": -5.3, "upper_mark_eV": -0.6}}, "states_at_the_fermi_level_per_eV_per_atom": 0.92, "mean_states_per_eV_per_atom_in_ranges_from_the_fermi_level": {"−1.5 to 0 eV": 0.95, "−0.3 to 0 eV": 0.92, "0 to 0.3 eV": 0.85, "0 to 1.5 eV": 0.61}, "shares_at_the_fermi_level_percent": {"Hf 5d": 75, "Ga 4p": 6, "Ru 4d": 5, "the rest": 13}, "states_at_the_fermi_level_per_eV_per_atom_of_its_element": {"Hf 5d": 1.04, "Ru 4d": 0.43, "Ga 4s": 0.016, "Ga 4p": 0.26}}, "ground_state": {"method": "r²SCAN", "program": "our DFT code", "energy_above_hull_meV_per_atom": 69, "magnetic_order": "none"}, "notes_on_the_results": {"notes": ["Within 1.5 eV of the Fermi level the density of states, per eV and atom and averaged over about 0.1 eV, is highest (1.37) at −0.40 eV. It stays above half of that from −0.68 to +0.33 eV. Within 1.5 eV of the Fermi level it is lowest (0.49) at +0.55 eV."]}, "run_times": {"this_property": ["Our DFT code, r²SCAN single point with density of states (9 atoms, 396 k-points, 2,000-point k-mesh for the density of states): 1.7 min on 16 vCPUs (Intel Xeon)."]}}